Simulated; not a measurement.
{"formula": "NdB4", "space_group": "P4/mbm", "property": "phonon spectrum", "method": {"name": "harmonic phonons by finite displacements in r²SCAN", "program": "Our DFT code for the forces and phonopy 4.13 for the interpolation, with our own scripts for the force constants and sums", "known_error": "In our tests on crystals that r²SCAN makes metals without moments, the entropy at 298 K was typically 2% from the measured one and at worst 13% too low (13 crystals), the highest optical frequency at Γ, without any longitudinal shift, typically 4% and at worst 14% (14), and the zone's boundary wasn't tested."}, "notes": ["The force constants are from frozen waves at 7 distinct wavevectors, on a superlattice that is at least 16 Å across.", "The electrons are smeared by 0.15 eV, which weakens any anomaly that comes from the Fermi surface.", "The sums over the modes are given whether or not the crystal survives to each temperature, and leave out anharmonicity, thermal expansion and the electrons' part.", "The sums also lack the part of the 4f electrons that are held in the core.", "The k-points can move a metal's low modes far: in our tests a denser mesh raised one by half in one metal, and made a large imaginary one real in another.", "An instability that the Fermi surface causes between the calculated wavevectors could be missed, as could a weak one to a uniform strain.", "The Debye temperature is that of a Debye spectrum with the same mean frequency, and can lie far from the usual one, which rests on the sound waves.", "The dispersion's lines are in the reciprocal axes of the conventional cell, and run from Γ up to the wave that doubles the primitive cell. A point with * is interpolated, which is least sure for the lowest branches, and can make a real mode imaginary.", "Our tests of these vibrations against measurement had no crystal with a partly filled 4f shell in the core.", "The remaining notes are on the crystal's structure and ground state.", "Nd is calculated as trivalent, with its 4f electrons held in the core, so their moment and levels are left out. Its PAW file is pslibrary's, regenerated with an added f projector that was set by agreement with VASP."], "structure": {"cell": {"a": 7.239, "c": 4.12}, "sites": [["Nd", "4g", 0.1824, 0.6824, 0], ["B", "4e", 0, 0, 0.2051], ["B", "4h", 0.4117, 0.9117, 0.5], ["B", "8j", 0.0388, 0.1737, 0.5]], "relaxed_in": "r²SCAN", "starting_structure": "a measured one from the Crystallography Open Database"}, "values": {"has_imaginary_modes": false, "highest_frequency_cm-1": 1113, "optical_frequencies_at_gamma_cm-1": [115, 124, 124, 127, 138, 138, 145, 148, 171, 267, 278, 278, 323, 363, 363, 366, 412, 418, 418, 465, 522, 528, 528, 530, 530, 573, 573, 590, 593, 594, 594, 600, 600, 604, 648, 676, 680, 680, 680, 706, 707, 707, 719, 720, 720, 865, 877, 887, 894, 898, 901, 901, 915, 925, 925, 1095, 1113], "frequencies_at_zone_boundary_cm-1": {"X": [95, 95, 95, 95, 126, 126, 130, 130, 143, 143, 159, 159, 293, 293, 311, 311, 368, 368, 369, 369, 433, 433, 456, 456, 521, 521, 540, 540, 582, 582, 590, 590, 592, 592, 597, 597, 630, 630, 637, 637, 700, 700, 708, 708, 715, 715, 731, 731, 877, 877, 880, 880, 903, 903, 912, 912, 922, 922, 1109, 1109], "M": [109, 109, 116, 116, 119, 119, 129, 129, 136, 136, 154, 154, 312, 312, 331, 331, 353, 353, 406, 406, 410, 410, 448, 448, 535, 535, 543, 543, 559, 559, 571, 571, 587, 587, 588, 588, 604, 604, 644, 644, 714, 714, 714, 714, 730, 730, 735, 735, 878, 878, 878, 878, 905, 905, 915, 915, 917, 917, 1107, 1107], "Z": [115, 115, 118, 129, 129, 131, 132, 146, 160, 160, 160, 170, 290, 290, 379, 384, 391, 391, 401, 401, 448, 448, 460, 524, 527, 527, 535, 535, 560, 589, 589, 590, 593, 601, 606, 635, 650, 650, 671, 679, 681, 698, 709, 709, 715, 715, 724, 724, 778, 800, 869, 897, 938, 938, 955, 955, 977, 986, 1071, 1071], "R": [116, 116, 128, 128, 129, 129, 132, 132, 158, 158, 165, 165, 338, 338, 350, 350, 404, 404, 406, 406, 462, 462, 485, 485, 499, 499, 557, 557, 569, 569, 583, 583, 598, 598, 598, 598, 634, 634, 665, 665, 699, 699, 715, 715, 718, 718, 748, 748, 779, 779, 883, 883, 940, 940, 950, 950, 984, 984, 1070, 1070], "A": [118, 118, 128, 128, 131, 131, 134, 134, 156, 156, 163, 163, 328, 328, 390, 390, 404, 404, 445, 445, 455, 455, 461, 461, 516, 516, 539, 539, 569, 569, 582, 582, 588, 588, 591, 591, 605, 605, 643, 643, 712, 712, 719, 719, 738, 738, 762, 762, 767, 767, 882, 882, 942, 942, 947, 947, 984, 984, 1070, 1070]}, "dispersion_cm-1": {"(ζ, 0, 0)": {"ζ = 0": [0, 0, 0, 115, 124, 124, 127, 138, 138, 145, 148, 171, 267, 278, 278, 323, 363, 363, 366, 412, 418, 418, 465, 522, 528, 528, 530, 530, 573, 573, 590, 593, 594, 594, 600, 600, 604, 648, 676, 680, 680, 680, 706, 707, 707, 719, 720, 720, 865, 877, 887, 894, 898, 901, 901, 915, 925, 925, 1095, 1113], "ζ = 1/4*": [54, 56, 87, 113, 117, 124, 127, 139, 141, 143, 149, 168, 274, 286, 306, 315, 348, 359, 369, 391, 426, 431, 484, 486, 502, 531, 534, 541, 576, 578, 583, 590, 595, 598, 599, 604, 613, 639, 645, 661, 693, 694, 707, 709, 716, 718, 720, 728, 868, 878, 885, 888, 901, 902, 904, 917, 921, 925, 1100, 1113], "ζ = 1/2": [95, 95, 95, 95, 126, 126, 130, 130, 143, 143, 159, 159, 293, 293, 311, 311, 368, 368, 369, 369, 433, 433, 456, 456, 521, 521, 540, 540, 582, 582, 590, 590, 592, 592, 597, 597, 630, 630, 637, 637, 700, 700, 708, 708, 715, 715, 731, 731, 877, 877, 880, 880, 903, 903, 912, 912, 922, 922, 1109, 1109]}, "(ζ, ζ, 0)": {"ζ = 0": [0, 0, 0, 115, 124, 124, 127, 138, 138, 145, 148, 171, 267, 278, 278, 323, 363, 363, 366, 412, 418, 418, 465, 522, 528, 528, 530, 530, 573, 573, 590, 593, 594, 594, 600, 600, 604, 648, 676, 680, 680, 680, 706, 707, 707, 719, 720, 720, 865, 877, 887, 894, 898, 901, 901, 915, 925, 925, 1095, 1113], "ζ = 1/4*": [72, 84, 102, 116, 118, 119, 126, 137, 139, 146, 150, 165, 282, 305, 315, 326, 346, 348, 375, 375, 434, 440, 466, 470, 505, 533, 536, 554, 569, 572, 584, 586, 590, 594, 595, 605, 621, 626, 626, 646, 707, 709, 710, 713, 715, 716, 727, 729, 871, 877, 883, 885, 903, 903, 908, 917, 921, 922, 1102, 1112], "ζ = 1/2": [109, 109, 116, 116, 119, 119, 129, 129, 136, 136, 154, 154, 312, 312, 331, 331, 353, 353, 406, 406, 410, 410, 448, 448, 535, 535, 543, 543, 559, 559, 571, 571, 587, 587, 588, 588, 604, 604, 644, 644, 714, 714, 714, 714, 730, 730, 735, 735, 878, 878, 878, 878, 905, 905, 915, 915, 917, 917, 1107, 1107]}, "(0, 0, ζ)": {"ζ = 0": [0, 0, 0, 115, 124, 124, 127, 138, 138, 145, 148, 171, 267, 278, 278, 323, 363, 363, 366, 412, 418, 418, 465, 522, 528, 528, 530, 530, 573, 573, 590, 593, 594, 594, 600, 600, 604, 648, 676, 680, 680, 680, 706, 707, 707, 719, 720, 720, 865, 877, 887, 894, 898, 901, 901, 915, 925, 925, 1095, 1113], "ζ = 1/4*": [88, 88, 113, 122, 122, 122, 130, 146, 146, 146, 155, 171, 279, 279, 321, 371, 371, 374, 417, 417, 448, 462, 496, 501, 501, 524, 526, 526, 534, 534, 586, 595, 595, 600, 600, 635, 635, 641, 679, 682, 691, 691, 696, 713, 716, 716, 725, 725, 827, 835, 867, 896, 920, 920, 939, 939, 946, 951, 1086, 1097], "ζ = 1/2": [115, 115, 118, 129, 129, 131, 132, 146, 160, 160, 160, 170, 290, 290, 379, 384, 391, 391, 401, 401, 448, 448, 460, 524, 527, 527, 535, 535, 560, 589, 589, 590, 593, 601, 606, 635, 650, 650, 671, 679, 681, 698, 709, 709, 715, 715, 724, 724, 778, 800, 869, 897, 938, 938, 955, 955, 977, 986, 1071, 1071]}}, "density_of_states": {"bin_width_cm-1": 100, "percent_of_modes": [1, 19, 1, 9, 10, 17, 10, 13, 6, 10, 2, 1]}, "mean_frequency_cm-1": 543, "mean_frequency_by_element_cm-1": {"Nd": 137, "B": 645}, "debye_temperature_of_the_mean_frequency_K": 1042, "widest_gap_cm-1": 96, "branch_groups": [{"branches": 12, "range_cm-1": [0, 171], "kinetic_energy_percent": {"Nd": 97}}, {"branches": 46, "range_cm-1": [267, 986], "kinetic_energy_percent": {"B": 99}}, {"branches": 2, "range_cm-1": [1070, 1113], "kinetic_energy_percent": {"B": 100}}], "zero_point_energy_meV_per_atom": 101.0, "vibrational_free_energy_meV_per_atom": {"50 K": 101, "100 K": 100, "200 K": 95, "298 K": 85, "600 K": 25, "1000 K": -105}, "vibrational_entropy_J_per_K_mol_atoms": {"50 K": 0.7, "100 K": 2.8, "200 K": 7.5, "298 K": 12.4, "600 K": 25.2, "1000 K": 36.6}, "isochoric_heat_capacity_J_per_K_mol_atoms": {"50 K": 1.8, "100 K": 4.5, "200 K": 9.9, "298 K": 14.6, "600 K": 21.2, "1000 K": 23.4}, "isochoric_specific_heat_at_298_K_J_per_g_K": 0.39, "mean_on_site_force_constant_N_per_m": {"Nd": 176, "B": 292}, "rms_displacement_along_one_axis_at_298_K_Å": {"Nd": 0.057, "B": 0.061}, "rms_displacement_along_one_axis_at_0_K_Å": {"Nd": 0.03, "B": 0.053}, "rms_displacement_by_axis_at_298_K_Å": {"Nd": {"c": 0.06, "perpendicular to c": 0.055}, "B": {"c": 0.063, "perpendicular to c": 0.06}}}, "ground_state": {"method": "r²SCAN", "program": "our DFT code", "energy_above_hull_meV_per_atom": 0, "magnetic_order_without_4f_moments": "none"}, "notes_on_the_results": {"notes": ["The zone's boundary is listed only where a wave doubles the cell. The softest mode there has 91% of its kinetic energy on Nd, and moves the atoms mostly along c. Nd moves furthest."]}, "run_times": {"this_property": ["Our DFT code, r²SCAN single point, 61 runs: from 16 s (20 atoms, 432 k-points) to 12 min (80 atoms, 108 k-points) on 16 vCPUs, summing to 2.1 h.", "phonopy, phonon spectrum and thermal properties from given force constants (20 atoms): 2 s on 4 vCPUs (Intel Xeon).", "phonopy, phonon density of states from given force constants (20 atoms): 2 s on 4 vCPUs (Intel Xeon).", "phonopy, phonon dispersion from given force constants (20 atoms): 2 s on 4 vCPUs (Intel Xeon).", "Together these used 34 vCPU-hours."]}}